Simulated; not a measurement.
{"what": "The passage of one Al atom through monolayer h-BN with a four-atom hole (one N and its three neighbours) whose 6 rim atoms each carry one H.", "series": ["Metals through monolayer h-BN with a four-atom hole (one N and its three neighbours) whose 6 rim atoms each carry one H (the metal changes)", "Al through openings in monolayer h-BN (the opening changes)"], "method": "Plane-wave PAW DFT in our DFT code, with a smooth cutoff about 510 eV, Gaussian smearing of 0.01 eV, a dipole correction and a search for lower electronic states at each minimum and top. Structures, and every value that names no other method, are from r²SCAN+rVV10 on Γ alone, at its own lattice constant. The values of HSE06+rVV10, rev-vdW-DF2, RPBE are single points at those structures, and not their own minima or saddles. HSE06's rVV10 has our DFT code's own fitted damping. RPBE has no dispersion. The periodic cell is neutral, with one guest, and the sheet free-standing, with no substrate, metal film or field. Energies are static, with no zero-point or thermal terms, and with collinear spin and no spin–orbit coupling.", "search": "The learned potential PET-MAD-S 1.6 proposed the structures: it dropped the atom on up to ten spots of each face (or of one, where they're alike) and put it at 16 random places in the sheet, all within 3.1 Å of the defect's middle, and relaxed 4 ways through, of which 3 had their minima relaxed in DFT. The minima and tops given here were then relaxed in r²SCAN+rVV10, with every atom free and the cell fixed, the tops by a climbing elastic band. The atom was also dropped into the widest channel in r²SCAN+rVV10 itself. The path is the lowest over all those hops, which may be joined through copies by symmetry. Hops that looked far lower than the highest weren't climbed. No path was tried on which the atom stays behind in place of one of the sheet's, so a lower route may exist.", "lab_check": "The barriers are unchecked, as we found no measured one for a metal's passage through a known opening. Against related measurements, mostly on supported sheets or bulk crystals, r²SCAN+rVV10 missed two of our marks. Taking a top under the free atom's energy plus 0.3 eV as passable, it gave 4 of 5 reported outcomes (3 of them inferred with DFT's help), but not the only one that was blocked, Au at bilayer silica. For K on graphene it gave a binding 46% (0.46 eV) stronger, and a height just over 7% lower, than those on graphite, against marks of 25% and 7%. It met our marks on 6 bond lengths in graphene's holes (1.2% off on average; 4 are EXAFS fits of N-doped carbon powders) and on adatoms' sites and magnetism (5 of 6 right, but not Co's site).", "known_errors": "The search can miss a lower path or minimum. A second one, with other random starts and twice the effort, moved 5 of 58 random cases' barriers by over 0.1 eV: one down by 0.4 eV (53%), and four up by 8 to 14%. Another learned potential led DFT to a barrier over 0.1 eV lower in 2 of 27 (by 4 to 5%), and to such a deeper minimum in 1 of 28 (by 7% of its binding). Cells about twice as large moved 10 barriers by 0.05 eV on average (1.5% of their mean, but 45% of the smallest), and their binding energies by up to 7%, though the cases that depend most on the k-mesh weren't among them. In 4 cases VASP, on the same structures, differed by up to 0.02 eV in the barrier (at most 8%) and up to 0.13 eV in the binding energy (29% of that one).", "definitions": "A minimum counts if the guest has pulled none of the sheet's atoms from its place and lies within 3.9 Å of the defect's axis, or else only where no other was found. A landing is the lowest such one that an atom dropped from that side relaxed into, which can lie within the sheet, or at which the proposed paths stopped at over 0.5 Å from the middle on that side, if the way from there has the same top. A barrier is the path's top over that landing, so it leaves out the energy to get away again afterwards. The binding energy is the free atom's and the empty sheet's, less that of the deepest minimum that counts, which needn't lie on the path. A height is over the sheet's middle plane, as that lies about the atom. The solid metal is fcc Al.", "empty_sheet": {"cell": "B33N35H6", "unstrained_lattice_constant_A": 2.499, "faces_are_alike": true, "widest_straight_channel_radius_to_the_nuclei_A": 1.78, "buckling_A": 1.79, "cell_moment_muB": {"r²SCAN+rVV10": 0.0, "HSE06+rVV10": 0.0, "rev-vdW-DF2": 0.0, "RPBE": 0.0}, "highest_filled_and_lowest_empty_level_from_the_upper_vacuum_eV": {"r²SCAN+rVV10": [-5.99, -0.99], "HSE06+rVV10": [-6.55, -1.15]}, "about": "This is the lowest form that was found from starts near the plain cut. One whose atoms have hopped to other sites could be lower.", "largest_move_as_the_opening_relaxed_A": 1.51}, "free_atom_moment_muB": {"r²SCAN+rVV10": 1.0, "HSE06+rVV10": 1.0, "rev-vdW-DF2": 1.0, "RPBE": 1.0}, "energies": {"barrier_from_above_eV": {"r²SCAN+rVV10": 0.97, "HSE06+rVV10": 0.99, "rev-vdW-DF2": 1.05, "RPBE": 1.13}, "binding_energy_eV": {"r²SCAN+rVV10": 0.47, "HSE06+rVV10": 0.49, "rev-vdW-DF2": 0.47, "RPBE": 0.12}, "top_over_the_free_atom_eV": {"r²SCAN+rVV10": 0.5, "HSE06+rVV10": 0.5, "rev-vdW-DF2": 0.58, "RPBE": 1.01}, "deepest_minimum_over_the_solid_metal_eV": {"r²SCAN+rVV10": 3.27}, "top_over_the_solid_metal_eV": {"r²SCAN+rVV10": 4.23}, "deepest_minimum_over_an_adatom_on_the_perfect_sheet_eV": {"r²SCAN+rVV10": -0.17, "HSE06+rVV10": -0.17, "rev-vdW-DF2": -0.15, "RPBE": -0.16}, "top_over_an_adatom_on_the_perfect_sheet_eV": {"r²SCAN+rVV10": 0.8, "HSE06+rVV10": 0.83, "rev-vdW-DF2": 0.9, "RPBE": 0.97}}, "agreement": {"barrier_from_above": "The 4 functionals span 0.16 eV (16% of r²SCAN+rVV10's value), and agree on the sign.", "binding_energy": "The 4 functionals span 0.37 eV (79% of r²SCAN+rVV10's value), and agree on the sign.", "top_over_the_free_atom": "The 4 functionals span 0.51 eV (102% of r²SCAN+rVV10's value), and agree on the sign."}, "rates": {"about": "log₁₀ of the passages a second of an atom at the upper landing, by Arrhenius's law with an assumed, and not calculated, attempt frequency of 10¹³ per second. It leaves out getting away on the far side, and the atom's leaving by easier ways.", "at_100_C": {"r²SCAN+rVV10": -0.1, "HSE06+rVV10": -0.4, "rev-vdW-DF2": -1.2, "RPBE": -2.3, "spread_in_decades": 2.2}, "at_400_C": {"r²SCAN+rVV10": 5.7, "HSE06+rVV10": 5.6, "rev-vdW-DF2": 5.1, "RPBE": 4.5, "spread_in_decades": 1.2}}, "landing_from_above": {"height_A": 2.58, "nearest_neighbours_A": {"H": [2.68], "N": [2.75, 2.92], "B": [2.82]}, "guest_hirshfeld_moment_muB": 0.73, "guest_bader_charge_e": 0.09, "largest_move_of_a_sheet_atom_A": 0.11, "cell_moment_muB": {"r²SCAN+rVV10": 1.0, "HSE06+rVV10": 1.0, "rev-vdW-DF2": 1.0, "RPBE": 1.0}, "highest_filled_and_lowest_empty_level_from_the_upper_vacuum_eV": {"r²SCAN+rVV10": [-3.43, -2.27], "HSE06+rVV10": [-3.61, -2.1]}}, "top_of_the_path": {"height_A": 0.0, "nearest_neighbours_A": {"N": [2.2, 2.2]}, "guest_hirshfeld_moment_muB": 0.61, "guest_bader_charge_e": 0.33, "largest_move_of_a_sheet_atom_A": 0.87, "cell_moment_muB": {"r²SCAN+rVV10": 1.0, "HSE06+rVV10": 1.0, "rev-vdW-DF2": 1.0, "RPBE": 1.0}, "highest_filled_and_lowest_empty_level_from_the_upper_vacuum_eV": {"r²SCAN+rVV10": [-2.76, -1.42], "HSE06+rVV10": [-2.96, -1.33]}, "energy_of_bending_the_sheet_alone_eV": 0.97}, "path": {"about": "From above to below, in r²SCAN+rVV10. Energies count from the landing from above, and the images' include the smearing's entropy.", "steps": [{"minimum_eV": 0.0, "height_A": 2.58, "nearest_neighbours_A": {"H": [2.68], "N": [2.75, 2.92], "B": [2.82]}}, {"hop": "climbed", "top_eV": 0.13, "images_height_A": [2.58, 2.55, 1.95, 2.52, 2.45], "images_eV": [0.0, 0.03, 0.13, 0.04, 0.02], "images_cell_moment_muB": [1.0, 1.0, 1.0, 1.0, 1.0]}, {"minimum_eV": 0.02, "height_A": 2.45, "nearest_neighbours_A": {"H": [2.67, 2.68], "B": [2.81], "N": [2.89]}}, {"hop": "climbed", "top_eV": 0.97, "images_height_A": [2.45, 2.62, 1.99, 2.56, 2.42, 1.83, 0.0, -1.83, -2.44], "images_eV": [0.02, 0.04, 0.12, 0.04, 0.02, 0.49, 0.97, 0.49, 0.02], "images_cell_moment_muB": [1.0, 1.0, 1.0, 1.0, 1.0, 1.0, 1.0, 1.0, 1.0], "its_dips_relaxed": [{"minimum_eV": 0.02, "height_A": 2.44, "nearest_neighbours_A": {"H": [2.67, 2.67], "B": [2.81], "N": [2.88]}}]}, {"minimum_eV": 0.02, "height_A": -2.44, "nearest_neighbours_A": {"H": [2.67, 2.67], "B": [2.79], "N": [2.85]}}, {"hop": "climbed", "top_eV": 0.13, "images_height_A": [-2.44, -2.57, -2.6, -2.33, -1.95, -2.31, -2.6, -2.6, -2.45], "images_eV": [0.02, 0.03, 0.04, 0.06, 0.13, 0.06, 0.04, 0.03, 0.02], "images_cell_moment_muB": [1.0, 1.0, 1.0, 1.0, 1.0, 1.0, 1.0, 1.0, 1.0]}, {"minimum_eV": 0.02, "height_A": -2.45, "nearest_neighbours_A": {"H": [2.67, 2.68], "B": [2.81], "N": [2.89]}}, {"hop": "a copy of another by symmetry", "top_eV": 0.13, "images_height_A": [-2.45, -2.52, -1.95, -2.55, -2.58], "images_eV": [0.02, 0.04, 0.13, 0.03, 0.0], "images_cell_moment_muB": [1.0, 1.0, 1.0, 1.0, 1.0]}, {"minimum_eV": 0.0, "height_A": -2.58, "nearest_neighbours_A": {"H": [2.68], "N": [2.75, 2.92], "B": [2.82]}}], "crosses_this_far_from_the_axis_A": 0.8}, "structures": {"about": "Cartesian positions in Å, from r²SCAN+rVV10, of the guest and of 24 of the sheet's atoms about its way.", "cell": [[14.996, 0.0, 0.0], [-7.498, 12.987, 0.0], [0.0, 0.0, 14.0]], "empty": ["B -2.49 2.89 -0.25", "N -1.26 2.27 -0.64", "B 1.25 -3.62 0.19", "N 1.32 -2.20 0.01", "N 2.57 -0.04 -0.01", "B 0.00 2.96 -0.64", "N 1.26 2.33 -0.90", "N 0.00 4.36 -0.31", "B 2.54 -1.47 0.00", "B 3.76 0.72 -0.18", "B 2.51 2.92 -0.52", "N -3.78 -2.18 0.30", "B -3.75 0.71 0.24", "N -2.59 -0.04 0.63", "N -3.72 2.15 -0.01", "B -1.27 -3.64 0.52", "B -2.57 -1.48 0.64", "N -1.39 -2.25 0.89", "H -0.58 -1.79 1.28", "H -1.76 0.47 0.88", "H -1.28 1.29 -0.89", "H 1.27 1.40 -1.28", "H 1.71 0.46 0.17", "H 0.46 -1.71 -0.17"], "landing_from_above": ["Al 1.70 -0.65 2.53", "B -2.49 2.89 -0.23", "N -1.26 2.27 -0.63", "B 1.26 -3.63 0.22", "N 1.32 -2.19 0.09", "N 2.57 -0.04 -0.01", "B -0.01 2.96 -0.63", "N 1.26 2.33 -0.91", "N 0.00 4.36 -0.30", "B 2.55 -1.47 -0.02", "B 3.77 0.73 -0.19", "B 2.51 2.92 -0.52", "N -3.78 -2.19 0.29", "B -3.75 0.71 0.25", "N -2.60 -0.05 0.66", "N -3.72 2.15 0.02", "B -1.28 -3.63 0.53", "B -2.58 -1.48 0.64", "N -1.40 -2.25 0.90", "H -0.63 -1.76 1.34", "H -1.76 0.44 0.95", "H -1.28 1.28 -0.83", "H 1.26 1.42 -1.33", "H 1.69 0.45 0.09", "H 0.46 -1.70 -0.06"], "top_of_the_path": ["Al -0.65 0.38 0.00", "B -2.51 2.91 -0.29", "N -1.29 2.30 -0.86", "B 1.27 -3.62 0.30", "N 1.34 -2.22 0.11", "N 2.59 -0.06 -0.11", "B 0.02 3.01 -0.82", "N 1.27 2.38 -1.12", "N 0.01 4.36 -0.36", "B 2.56 -1.48 0.00", "B 3.77 0.71 -0.29", "B 2.53 2.93 -0.66", "N -3.77 -2.19 0.36", "B -3.77 0.72 0.29", "N -2.63 -0.03 0.86", "N -3.70 2.14 0.00", "B -1.28 -3.65 0.66", "B -2.60 -1.52 0.82", "N -1.43 -2.29 1.12", "H -0.61 -1.81 1.47", "H -2.17 0.41 1.65", "H -1.45 1.67 -1.65", "H 1.26 1.43 -1.47", "H 1.71 0.40 0.10", "H 0.51 -1.68 -0.09"]}, "run_times": ["relaxation with r²SCAN+rVV10 in our DFT code (2 atoms): 4 s on 8 vCPUs (AMD EPYC).", "starting structures, relaxed by the learned potential PET-MAD-S 1.6 (74 atoms): 88 s on 4 vCPUs (AMD EPYC).", "r²SCAN+rVV10 relaxations in our DFT code, with searches for lower electronic states, 27 runs (74 to 75 atoms): 35 to 227 s each on 16 vCPUs (AMD EPYC).", "a search for resting places and paths, by the learned potential PET-MAD-S 1.6 (75 atoms): 1,289 s on 8 vCPUs (AMD EPYC).", "r²SCAN+rVV10 climbing elastic band in our DFT code, with a search for lower electronic states at its top, 10 runs (75 atoms): 498 to 931 s each on 16 vCPUs (AMD EPYC, Intel Xeon).", "single points in our DFT code, with searches for lower electronic states, by r²SCAN+rVV10, rev-vdW-DF2, RPBE, 4 runs (1 to 75 atoms): 43 to 500 s each on 16 vCPUs (AMD EPYC).", "HSE06+rVV10 single point in our DFT code, started from r²SCAN+rVV10's, with searches for lower electronic states, 4 runs (1 to 75 atoms): 17 to 45 s each on one H200.", "single points in our DFT code, with searches for lower electronic states, by r²SCAN+rVV10 (74 atoms): 24 s on 16 vCPUs (AMD EPYC).", "r²SCAN+rVV10 relaxation of the solid metal in our DFT code (1 atoms): 8 s on 8 vCPUs (AMD EPYC)."]}